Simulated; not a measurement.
{"formula": "Hf3GaC", "space_group": "Cmcm", "property": "optical response and colour of a metal", "method": {"name": "r²SCAN", "program": "dft", "known_error": "In our tests on 21 metals, its reflectance near 633 nm missed the measured one by 4 percentage points in the median, but by 19 to 28 in copper, TiN and AuAl₂, and in an earlier test by 38 in VN."}, "notes": ["The spectrum is that of independent particles, without local fields or spin–orbit coupling. The free electrons' damping isn't calculated, but taken as 0.1 eV. The transitions between bands are smeared by 0.1 eV, and their lifetimes, which would smooth peaks and dips, are left out.", "A reflectance is a flat surface's at normal incidence, and the colour is that of its mirror reflection in daylight. They and ε are means over polarisations. The film is free-standing and has that mean ε, and the sunlight is AM1.5G. The sphere is far smaller than the wavelength, and a value for a range is a mean over photon energy.", "The lowest plasmon is taken as the first energy at which ε₁ rises through zero with an ε₂ under 2, or under 5 if that zero is sharp. The strongest peak of energy loss can lie far higher. Over 8 eV ε₁ often grazes zero, so the plasmon can be many eV wide, and another zero could have counted. Its energy hasn't been tested against measurement."], "structure": {"cell": {"a": 3.366, "b": 11.342, "c": 8.88}, "sites": [["Hf", "4c", 0, 0.0477, 0.25], ["Hf", "8f", 0, 0.371, 0.046], ["Ga", "4c", 0, 0.748, 0.25], ["C", "4a", 0, 0, 0]], "relaxed_in": "r²SCAN", "starting_structure": "a calculated one, made by putting other elements into a structure from the Materials Project or the Crystallography Open Database and relaxing it with the learned potential PET-OMat"}, "values": {"unscreened_plasma_energy_of_free_electrons_eV": 4.24, "least_unscreened_plasma_energy_over_polarisations_eV": 2.89, "polarisation_of_plasmon_and_onset": "along a", "lowest_plasmon_eV": 18.58, "interband_onset_eV": null, "reflectance_percent": {"450 nm": 40, "550 nm": 46, "633 nm": 45, "650 nm": 45}, "permittivity_at_633_nm": {"ε1": 5.8, "ε2": 16}, "interband_ε2": {"0.5 eV": 37, "0.75 eV": 16, "1 eV": 13, "1.25 eV": 13, "1.5 eV": 14, "2 eV": 16, "3 eV": 11, "5 eV": 8.8}, "colour_CIELAB": {"L*": 73, "a*": -1, "b*": 6, "C*": 6}, "sunlight_absorbed_by_an_opaque_piece_percent": 50, "daylight_through_a_10_nm_film_percent": 29, "width_of_hyperbolic_range_eV": 0.0, "absorption_of_a_small_sphere_in_water_um2_per_um3": {"400 to 700 nm": 16, "700 to 1350 nm": 7.3}, "mean_interband_ε2_from_800_to_2500_nm": 16}, "ground_state": {"method": "r²SCAN", "program": "dft", "energy_above_hull_meV_per_atom": 0, "magnetic_order": "none"}, "notes_on_the_results": {"notes": ["The free electrons' plasma energy is 4.24 eV (6.0 along a, 2.9 along b and 3.1 along c). The plasmon is given for light polarised along a, where the crystal conducts best. That polarisation's ε₁ first rises through zero at 1.76 eV, but with an ε₂ of 9.6 that is too damped to count as a plasmon. The lowest zero that is sharp, or has little loss, is the plasmon at 18.58 eV.", "Up to 8 eV, the mean ε₂ of the transitions between bands has local peaks of 16 at 2.0 eV and 9.0 at 7.4 eV. For light polarised along a, the ε₂ of the transitions between bands is already over 1 at 0.3 eV, the lowest energy that is looked at, so no onset is given. A clear window, in which it stays under 1 just above the plasmon, is looked for only where the plasmon lies under 5 eV.", "At 633 nm, depending on the polarisation, it reflects 40% along a, 48% along b and 48% along c, a contrast of 8 points.", "The absorption of a small sphere of it in water has no strong, clear peak between 0.5 and 5 eV, but rises to 49 μm² per μm³ by 5 eV. The sphere's plasmon needs ε₁ near −3.5 and a small ε₂.", "From 0.84 eV to 1.75 eV, ε₁ is negative for one polarisation and positive for another, and that is the widest of several such stretches. But to count as hyperbolic it has to be larger in size than ε₂ in both, and no such range is 0.05 eV wide. Within that stretch it comes nearest at 1.37 eV, where ε is −7.2 + 10i along a, 11 + 17i along b and 9.9 + 14i along c."]}, "run_times": {"this_property": ["r²SCAN single point with independent-particle optics (10 atoms, 432 k-points, 81 empty bands): 52 min on 4 vCPUs (AMD EPYC)."]}}